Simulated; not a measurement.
{"formula": "ZrNiPdZn", "space_group": "F-43m", "property": "orbital make-up of the electronic states", "method": {"name": "r²SCAN, with Löwdin's projections of the states", "program": "our DFT code", "known_error": "In our tests on 61 crystals, our DFT code and VASP agreed within 0.05 eV on a centre and 1 point on a share nine times in ten, but another choice of orbitals often changes a share by 10 to 60% of itself, and typically moves a centre by 0.1 eV, or by 0.3 for an early metal's d and 0.7 for a metal's p."}, "notes": ["Our DFT code projects the states on free atoms' orbitals, made orthogonal by Löwdin's method, and our own script averages over energy, so counts and shares are approximate.", "A shell's centre is the mean energy of the middle 80% of its filled states, over all its element's atoms, and its marks are the means around their 10% and 90% points. Its count includes its share of the bonds, so a formally empty shell has one too.", "In our tests against measurement (in arXiv:1505.05245 and arXiv:2007.11150), r²SCAN put the d states of Zn and Cd 1.6 to 3.2 eV too high.", "Energies are from the Fermi level, and states are counted down to −12 eV, or −17 for Zr 4d and Zn 3d. A shell may have gaps between its marks, so its centre is a mean and needn't be a level. Weight in a distant band can pull a mark far out, and the centre too.", "Densities of states are of both spins, and are converged to about 5%, except beside narrow peaks and in dips. Those at the Fermi level are averaged over about 0.1 eV, so beside a steep edge they take in its tail.", "The rest of the states lies in shells that aren't named, such as most elements' outer s, or in no orbital, as between the atoms. Most metals' empty p shells aren't projected on, so their neighbours' counts and shares take in part of that weight."], "values": {"filled_shells": {"Zr 4d": {"electrons_per_atom": 3.2, "centre_eV": -2.74, "lower_mark_eV": -5.6, "upper_mark_eV": -0.4}, "Ni 3d": {"electrons_per_atom": 8.9, "centre_eV": -1.88, "lower_mark_eV": -3.0, "upper_mark_eV": -1.0}, "Pd 4d": {"electrons_per_atom": 9.3, "centre_eV": -3.89, "lower_mark_eV": -5.3, "upper_mark_eV": -2.4}, "Zn 3d": {"electrons_per_atom": 10.0, "centre_eV": -7.22, "lower_mark_eV": -7.3, "upper_mark_eV": -6.8}}, "states_at_the_fermi_level_per_eV_per_atom": 0.61, "mean_states_per_eV_per_atom_in_ranges_from_the_fermi_level": {"−1.5 to 0 eV": 0.62, "−0.3 to 0 eV": 0.67, "0 to 0.3 eV": 0.6, "0 to 1.5 eV": 0.45}, "shares_at_the_fermi_level_percent": {"Zr 4d": 36, "Ni 3d": 26, "Pd 4d": 10, "the rest": 28}, "states_at_the_fermi_level_per_eV_per_atom_of_its_element": {"Zr 4d": 0.87, "Ni 3d": 0.65, "Pd 4d": 0.24, "Zn 3d": 0.008}}, "structure": {"cell": {"a": 6.236}, "sites": [["Zr", "4a", 0, 0, 0], ["Ni", "4c", 0.25, 0.25, 0.25], ["Pd", "4d", 0.75, 0.75, 0.75], ["Zn", "4b", 0.5, 0.5, 0.5]], "relaxed_in": "r²SCAN", "starting_structure": "a calculated one from the Open Quantum Materials Database"}, "ground_state": {"method": "r²SCAN", "program": "our DFT code", "energy_above_hull_meV_per_atom": 71, "magnetic_order": "none"}, "notes_on_the_results": {"notes": ["Within 1.5 eV of the Fermi level the density of states, per eV and atom and averaged over about 0.1 eV, is highest (1.49) at the lower end of that range. Within 1.5 eV of the Fermi level it is lowest (0.18) at −0.85 eV."]}, "run_times": {"this_property": ["Our DFT code, r²SCAN single point with density of states (4 atoms, 10×10×10 k-mesh, 18×18×18 k-mesh for the density of states): 20 s on 4 vCPUs (AMD EPYC)."]}}